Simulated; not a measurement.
{"formula": "Mg2InN", "space_group": "Cmcm", "property": "band gap", "method": {"name": "HSE06, without phonons or spin–orbit coupling, but for the values that name the coupling", "program": "dft", "known_error": "In our tests HSE06 closed several narrow gaps, of up to 0.3 eV, and an optical one of 0.75 eV. A zero can also be false where the real crystal has a lower symmetry."}, "notes": ["The calculation keeps the crystal's symmetry, so it could miss a gap that needs orbitals or charges to order, or atoms to pair."], "structure": {"cell": {"a": 3.19, "b": 19.64, "c": 4.287}, "sites": [["Mg", "4c", 0, 0.1338, 0.25], ["Mg", "4c", 0, 0.275, 0.25], ["In", "4c", 0, 0.4516, 0.25], ["N", "4c", 0, 0.703, 0.25]], "relaxed_in": "r²SCAN", "starting_structure": "a guess, made by putting other elements into another crystal's structure, and relaxing or resizing it with learned potentials"}, "values": {"band_gap_eV": 0.0, "band_gap_with_spin_orbit_eV": 0.0}, "ground_state": {"method": "r²SCAN", "program": "dft", "energy_above_hull_meV_per_atom": 61, "band_gap_eV": 0.0, "magnetic_order": "none"}, "notes_on_the_results": {"notes": ["When HSE06 is made self-consistent with spin–orbit coupling, there is still no gap."]}, "run_times": {"this_property": ["HSE06 single point with band energies (8 atoms, 189 k-points, bands at 5 k-points): 23 s on 16 vCPUs (AMD EPYC).", "r²SCAN+SOC single point with band energies (8 atoms, 288 k-points, with a search for the band edges over many further k-points): 17 s on 16 vCPUs (AMD EPYC).", "HSE06+SOC single point with band energies (8 atoms, 189 k-points, bands at 3 k-points): 2.1 min on 16 vCPUs (AMD EPYC).", "Together these used 44 vCPU-minutes."]}}